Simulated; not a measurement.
{"formula": "Mg4NiPd", "space_group": "P4/mmm", "property": "orbital make-up of the electronic states", "method": {"name": "r²SCAN, with Löwdin's projections of the states", "program": "our DFT code", "known_error": "In our tests on 61 crystals, our DFT code and VASP agreed within 0.05 eV on a centre and 1 point on a share nine times in ten, but another choice of orbitals often changes a share by 10 to 60% of itself, and typically moves a centre by 0.1 eV, or by 0.3 for an early metal's d and 0.7 for a metal's p."}, "notes": ["Our DFT code projects the states on free atoms' orbitals, made orthogonal by Löwdin's method, and our own script averages over energy, so counts and shares are approximate.", "A shell's centre is the mean energy of the middle 80% of its filled states, over all its element's atoms, and its marks are the means around their 10% and 90% points. Its count includes its share of the bonds, so a formally empty shell has one too.", "Energies are from the Fermi level, and states are counted down to −12 eV. A shell may have gaps between its marks, so its centre is a mean and needn't be a level. Weight in a distant band can pull a mark far out, and the centre too.", "Densities of states are of both spins, and are converged to about 5%, except beside narrow peaks and in dips. Those at the Fermi level are averaged over about 0.1 eV, so beside a steep edge they take in its tail."], "caution": "Some of these results are doubtful; see the notes after them.", "structure": {"cell": {"a": 3.152, "c": 10.336}, "sites": [["Mg", "2g", 0, 0, 0.3503], ["Mg", "2h", 0.5, 0.5, 0.1381], ["Ni", "1a", 0, 0, 0], ["Pd", "1d", 0.5, 0.5, 0.5]], "relaxed_in": "r²SCAN", "starting_structure": "a calculated one from the Alexandria database"}, "values": {"filled_shells": {"Ni 3d": {"electrons_per_atom": 9.1, "centre_eV": -1.56, "lower_mark_eV": -2.4, "upper_mark_eV": -0.9}, "Pd 4d": {"electrons_per_atom": 9.7, "centre_eV": -3.32, "lower_mark_eV": -4.4, "upper_mark_eV": -2.3}}, "states_at_the_fermi_level_per_eV_per_atom": 0.4, "mean_states_per_eV_per_atom_in_ranges_from_the_fermi_level": {"−1.5 to 0 eV": 0.8, "−0.3 to 0 eV": 0.45, "0 to 0.3 eV": 0.37, "0 to 1.5 eV": 0.31}, "shares_at_the_fermi_level_percent": {"Ni 3d": 27, "Pd 4d": 6, "the rest": 66}, "states_at_the_fermi_level_per_eV_per_atom_of_its_element": {"Ni 3d": 0.65, "Pd 4d": 0.15}}, "ground_state": {"method": "r²SCAN", "program": "our DFT code", "energy_above_hull_meV_per_atom": 38, "magnetic_order": "none"}, "notes_on_the_results": {"notes": ["Within 1.5 eV of the Fermi level the density of states, per eV and atom and averaged over about 0.1 eV, is highest (1.90) at −1.30 eV. It stays above half of that from −2.08 to −1.07 eV, which reaches beyond those 1.5 eV. Within 1.5 eV of the Fermi level it is lowest (0.24) at +1.35 eV.", "The rest of the states lies in shells that aren't named, such as most elements' outer s, or in no orbital, as between the atoms. At the Fermi level it is so large that the named shells are a poor description. Most metals' empty p shells aren't projected on, so their neighbours' counts and shares take in part of that weight."]}, "run_times": {"this_property": ["Our DFT code, r²SCAN single point with density of states (6 atoms, 484 k-points, 3,087-point k-mesh for the density of states): 24 s on 4 vCPUs (AMD EPYC)."]}}